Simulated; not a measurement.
{"material": "amorphous SiO₂/largely crystalline HfO₂ with an oxide layer of 75% In and 25% Ti", "family": "dipole layers between amorphous silica and largely crystalline hafnia", "design": {"dopant": "In", "codopant": "Ti", "share": 25}, "added_cations_1e14_per_cm2": {"In": 5.44, "Ti": 1.81}, "method": "Learned potentials made this structure. NEP89 quenched the two films, and PET-MAD relaxed them, and then, with every mass set to 25 u, melted the middle of the stack at 5000 K, held it at 3200 K for 4.5 ps, cooled it to 1400 K in 9 ps and then to 100 K, and relaxed it. r²SCAN at 500 eV (PAW, Γ point, dipole correction) then relaxed it for up to 12 steps, towards 0.12 eV/Å. Atoms tagged 0 stayed where the potentials put them, and those tagged 2 moved as one body. The undoped stacks' and crystalline oxides' values were calculated beforehand in the DFT code, with the same PAW files. A threshold shift is the vacuum step of a blank, which is the same stack with a layer of HfO₂, less this stack's.", "check_against_measurements": "This method missed its check: for six elements, differences between mean shifts were 0.32 V off, where 0.25 was allowed and predicting no change gives 0.44. That supports a large change's direction, and not its size. The other quantities are unchecked. No measured shift was compared for In. Measured with Ti alone, in other stacks: about +0.25 V for 1 nm of its oxide (Maeng et al., Applied Physics Letters 96, 082905, 2010).", "limits": "There is no silicon channel, gate metal or fixed charge, and the layer was put at the interface by hand. The potentials have no explicit long-range electrostatics. PET-MAD's energies favour large dipoles more than r²SCAN's do, so it probably exaggerates differences between layers. The slab's free faces can set its gap. The melt's height is fixed by an assumed volume for each oxide, which the added thickness mostly repeats.", "note": "This is one small glass. Its step scatters from glass to glass by 0.6 to 1.2 V, depending on the layer, so only the mean of many is a prediction. A state's shares are as the DFT code divides it among the atoms, and another division would give other shares.", "zero_of_the_shifts": "The blank only adds HfO₂ to HfO₂, which should shift nothing, yet its vacuum step lies 0.26 ± 0.05 V from that of the stack with no layer, for an unknown cause. So the zero of these shifts is unsure by about that much, and those from the blank were mostly more negative than the measured ones. This layer's mean shift is negative from the blank and positive from the stack with no layer, so the calculation doesn't show which way it moves a threshold.", "threshold_shift_of_all_cells_V": {"mean": -0.043, "standard_error": 0.065, "cells": 127, "mean_from_the_stack_with_no_layer": 0.22}, "r2SCAN": {"vacuum_step_hafnia_less_silica_eV": -2.55, "slab_gap_eV": 3.037, "highest_filled_state_shares": {"Si": 0.03, "O": 0.95, "Hf": 0.0, "Ti": 0.01, "In": 0.0}, "lowest_empty_state_shares": {"Si": 0.01, "O": 0.54, "Hf": 0.07, "Ti": 0.05, "In": 0.33}, "threshold_shift_V": 1.154, "largest_force_left_eV_per_angstrom": 0.117, "dopants": {"In": {"effective_coordination_number": 4.97, "oxygen_bond_angstrom": 2.143, "share_of_its_oxygens_on_Si": 0.2, "share_of_its_oxygens_on_Hf": 0.76}, "Ti": {"effective_coordination_number": 3.87, "oxygen_bond_angstrom": 1.849, "share_of_its_oxygens_on_Si": 0.56, "share_of_its_oxygens_on_Hf": 0.33}}, "Si_O_Si_bridges": 39, "oxygens_on_one_Si": 18, "O_O_bonds": 0}, "structure_from_the_learned_potentials": {"cell_angstrom": [10.5, 10.5, 29.0], "elements": "Si O O Si O O O O O O O O O O Si O O O O Si O Si O Si O O O Si O O Si O Si Si O O O O O Si O O Si Si Si Si Si O O O O O O Si Si O O O Si Si Si Si O O O O O O Si Si O O O O Hf O O Hf Hf O O Hf O O O O O Hf Hf O O Hf Hf O O Hf O O O O O Hf O O O Hf Hf Hf O O Hf O O O Hf O O O O O O O O Hf O Hf Hf Hf Hf O O O O O O O O Hf Hf Hf Hf O O O Ti O In Ti O O O In In O O O O O O O In In O In O", "tags": "100111110011010010000000101011011001100100010100000110010011110011111001221221222221111112221121211121212221121212221122112211212111221212221111111111111111111111111", "positions_angstrom": [[6.363, 5.164, 9.548], [6.033, 1.217, 6.265], [3.886, 8.082, 8.581], [1.847, 10.231, 12.706], [5.184, 1.122, 14.733], [1.703, 8.272, 15.112], [7.225, 1.317, 10.351], [9.603, 6.977, 13.322], [4.447, 2.524, 7.991], [1.002, 2.716, 5.228], [5.312, 4.824, 13.68], [9.492, 4.823, 11.758], [8.086, 0.843, 7.95], [1.315, 3.599, 11.398], [3.244, 1.565, 8.521], [6.092, 9.52, 7.797], [1.094, 8.862, 12.206], [9.304, 9.105, 7.999], [6.905, 5.936, 5.993], [1.547, 9.244, 5.832], [5.449, 5.414, 8.244], [9.769, 4.477, 8.46], [0.288, 3.91, 7.36], [2.596, 6.413, 5.955], [3.458, 2.572, 12.545], [10.462, 9.365, 5.552], [6.866, 3.599, 9.264], [6.982, 0.121, 6.967], [6.549, 10.331, 12.463], [5.446, 5.245, 10.927], [2.14, 1.703, 5.843], [1.23, 6.259, 11.715], [6.726, 10.347, 10.879], [4.805, 9.402, 8.768], [7.857, 9.764, 5.899], [9.202, 3.041, 9.06], [1.692, 8.004, 9.794], [8.753, 5.523, 7.77], [1.642, 5.239, 5.357], [5.704, 5.859, 12.424], [5.622, 3.816, 6.092], [9.032, 7.354, 5.936], [8.516, 5.862, 6.206], [0.47, 4.917, 11.131], [4.952, 2.414, 6.441], [2.329, 2.334, 11.46], [9.152, 8.893, 6.364], [4.192, 6.049, 5.935], [2.104, 0.169, 5.291], [2.278, 7.878, 5.25], [9.487, 4.816, 5.345], [2.918, 2.104, 9.973], [3.426, 9.93, 12.863], [5.515, 5.344, 6.608], [2.284, 7.912, 8.332], [5.325, 9.764, 10.256], [2.138, 6.531, 7.51], [2.01, 1.713, 7.479], [7.807, 2.199, 9.108], [1.473, 9.83, 15.52], [0.825, 7.727, 11.102], [8.723, 5.702, 12.877], [3.814, 0.082, 8.359], [1.738, 9.137, 7.435], [0.196, 5.191, 9.557], [8.732, 1.078, 17.823], [7.365, 6.484, 9.6], [7.728, 2.609, 15.966], [7.592, 1.147, 16.608], [0.465, 4.179, 5.77], [3.65, 2.209, 5.493], [7.594, 10.248, 15.804], [7.276, 10.043, 23.706], [2.028, 3.032, 23.723], [8.918, 4.266, 15.932], [2.028, 10.036, 23.711], [4.471, 6.528, 23.772], [2.145, 8.118, 19.663], [5.9, 3.032, 22.232], [9.715, 3.035, 23.769], [7.275, 3.039, 23.699], [0.655, 10.037, 22.239], [9.717, 6.539, 23.763], [0.79, 6.517, 20.125], [0.112, 9.995, 16.35], [3.834, 3.226, 16.215], [0.916, 3.101, 20.143], [7.414, 1.194, 19.653], [7.434, 4.735, 19.58], [2.028, 6.539, 23.722], [4.472, 3.026, 23.767], [0.657, 3.038, 22.248], [7.464, 8.35, 19.637], [1.784, 5.254, 14.497], [10.041, 4.786, 21.954], [4.452, 9.992, 17.315], [2.064, 8.284, 21.76], [1.258, 10.024, 20.022], [3.874, 0.918, 18.624], [3.247, 3.32, 19.165], [7.312, 8.286, 21.754], [5.136, 9.966, 13.777], [10.039, 8.288, 21.948], [8.572, 2.943, 19.736], [2.067, 4.789, 21.766], [8.57, 8.287, 23.336], [3.32, 1.279, 23.345], [10.263, 10.038, 18.284], [6.156, 6.627, 20.081], [7.314, 4.794, 21.75], [2.264, 1.466, 19.639], [4.471, 10.029, 23.77], [5.266, 8.886, 15.551], [9.717, 10.037, 23.762], [8.567, 1.287, 23.333], [7.311, 1.287, 21.748], [8.688, 8.294, 17.737], [10.002, 6.228, 16.147], [10.04, 1.29, 21.949], [4.784, 1.28, 21.948], [6.228, 10.038, 20.135], [8.609, 6.564, 19.68], [4.789, 4.783, 21.957], [3.32, 8.278, 23.345], [6.008, 4.744, 18.153], [10.016, 6.556, 18.213], [8.567, 4.786, 23.337], [2.13, 4.841, 19.739], [5.902, 10.032, 22.237], [3.644, 8.629, 18.461], [6.099, 2.866, 20.032], [1.269, 0.164, 14.149], [2.064, 1.291, 21.76], [4.788, 8.28, 21.954], [1.122, 5.099, 18.029], [7.277, 6.538, 23.716], [0.875, 1.28, 18.262], [0.658, 6.537, 22.245], [5.906, 6.533, 22.242], [3.323, 4.78, 23.35], [0.607, 6.773, 14.57], [6.156, 8.45, 17.943], [8.777, 9.988, 19.776], [8.593, 4.672, 14.1], [7.264, 8.459, 16.421], [1.496, 0.952, 11.719], [10.129, 2.956, 18.354], [8.51, 7.994, 9.414], [7.283, 6.181, 12.405], [7.826, 9.282, 10.381], [0.111, 3.369, 16.308], [4.892, 6.608, 18.333], [4.481, 2.966, 14.22], [3.835, 6.117, 16.606], [0.756, 8.201, 18.223], [7.021, 6.896, 15.677], [4.999, 7.231, 13.01], [6.252, 1.128, 17.646], [2.843, 10.287, 16.273], [8.801, 4.769, 17.952], [2.188, 4.467, 16.304], [4.942, 2.899, 18.034], [9.814, 7.625, 10.557], [4.96, 6.654, 15.007], [3.348, 6.398, 19.716]]}, "structure_after_r2SCAN": {"cell_angstrom": [10.5, 10.5, 29.0], "elements": "Si O O Si O O O O O O O O O O Si O O O O Si O Si O Si O O O Si O O Si O Si Si O O O O O Si O O Si Si Si Si Si O O O O O O Si Si O O O Si Si Si Si O O O O O O Si Si O O O O Hf O O Hf Hf O O Hf O O O O O Hf Hf O O Hf Hf O O Hf O O O O O Hf O O O Hf Hf Hf O O Hf O O O Hf O O O O O O O O Hf O Hf Hf Hf Hf O O O O O O O O Hf Hf Hf Hf O O O Ti O In Ti O O O In In O O O O O O O In In O In O", "tags": "100111110011010010000000101011011001100100010100000110010011110011111001221221222221111112221121211121212221121212221122112211212111221212221111111111111111111111111", "positions_angstrom": [[6.35, 5.127, 9.549], [6.033, 1.217, 6.265], [3.886, 8.082, 8.581], [1.862, 10.07, 12.742], [5.164, 0.864, 14.757], [1.685, 7.951, 15.092], [7.234, 1.286, 10.371], [9.521, 6.721, 13.421], [4.447, 2.524, 7.991], [1.002, 2.716, 5.228], [5.201, 4.621, 13.684], [9.442, 4.676, 11.735], [8.086, 0.843, 7.95], [1.259, 3.462, 11.435], [3.244, 1.565, 8.521], [6.092, 9.52, 7.797], [1.101, 8.723, 12.222], [9.304, 9.105, 7.999], [6.905, 5.936, 5.993], [1.547, 9.244, 5.832], [5.449, 5.414, 8.244], [9.769, 4.477, 8.46], [0.288, 3.91, 7.36], [2.596, 6.413, 5.955], [3.436, 2.443, 12.556], [10.462, 9.365, 5.552], [6.848, 3.562, 9.265], [6.982, 0.121, 6.967], [6.537, 10.216, 12.473], [5.402, 5.169, 10.915], [2.14, 1.703, 5.843], [1.166, 6.14, 11.765], [6.735, 10.307, 10.884], [4.805, 9.402, 8.768], [7.857, 9.764, 5.899], [9.189, 3.041, 9.058], [1.686, 7.892, 9.8], [8.753, 5.523, 7.77], [1.642, 5.239, 5.357], [5.63, 5.676, 12.449], [5.622, 3.816, 6.092], [9.032, 7.354, 5.936], [8.516, 5.862, 6.206], [0.434, 4.789, 11.142], [4.952, 2.414, 6.441], [2.296, 2.21, 11.482], [9.152, 8.893, 6.364], [4.192, 6.049, 5.935], [2.104, 0.169, 5.291], [2.278, 7.878, 5.25], [9.487, 4.816, 5.345], [2.884, 2.033, 9.991], [3.447, 9.763, 12.886], [5.515, 5.344, 6.608], [2.284, 7.912, 8.332], [5.33, 9.75, 10.258], [2.138, 6.531, 7.51], [2.01, 1.713, 7.479], [7.808, 2.173, 9.113], [1.438, 9.499, 15.542], [0.811, 7.612, 11.101], [8.664, 5.455, 12.913], [3.814, 0.082, 8.359], [1.738, 9.137, 7.435], [0.21, 5.136, 9.579], [8.655, 0.668, 17.837], [7.36, 6.444, 9.633], [7.675, 2.238, 15.993], [7.517, 0.767, 16.619], [0.465, 4.179, 5.77], [3.65, 2.209, 5.493], [7.524, 9.874, 15.806], [7.203, 9.612, 23.74], [1.955, 2.601, 23.757], [8.884, 3.875, 15.908], [1.955, 9.606, 23.745], [4.399, 6.098, 23.806], [2.054, 7.693, 19.693], [5.828, 2.601, 22.266], [9.643, 2.605, 23.803], [7.203, 2.608, 23.733], [0.582, 9.606, 22.273], [9.644, 6.108, 23.797], [0.706, 6.091, 20.159], [0.052, 9.599, 16.354], [3.761, 2.875, 16.224], [0.831, 2.666, 20.18], [7.331, 0.783, 19.675], [7.354, 4.318, 19.59], [1.955, 6.108, 23.756], [4.399, 2.596, 23.801], [0.585, 2.607, 22.282], [7.387, 7.935, 19.658], [1.741, 4.918, 14.508], [9.968, 4.356, 21.988], [4.387, 9.584, 17.392], [1.991, 7.854, 21.793], [1.169, 9.6, 20.054], [3.81, 0.517, 18.691], [3.147, 2.9, 19.171], [7.24, 7.855, 21.788], [5.159, 9.72, 13.785], [9.966, 7.857, 21.982], [8.495, 2.536, 19.735], [1.994, 4.358, 21.8], [8.498, 7.856, 23.37], [3.247, 0.848, 23.378], [10.181, 9.612, 18.286], [6.069, 6.209, 20.112], [7.241, 4.364, 21.784], [2.17, 1.036, 19.67], [4.398, 9.598, 23.804], [5.205, 8.596, 15.594], [9.644, 9.606, 23.796], [8.494, 0.856, 23.367], [7.238, 0.857, 21.782], [8.61, 7.891, 17.759], [9.977, 5.841, 16.155], [9.967, 0.859, 21.983], [4.711, 0.849, 21.982], [6.146, 9.622, 20.162], [8.52, 6.139, 19.689], [4.717, 4.352, 21.991], [3.247, 7.848, 23.379], [5.911, 4.324, 18.194], [9.932, 6.14, 18.215], [8.495, 4.356, 23.37], [2.034, 4.413, 19.766], [5.829, 9.602, 22.271], [3.569, 8.22, 18.53], [6.022, 2.446, 20.074], [1.296, -0.08, 14.22], [1.991, 0.861, 21.794], [4.715, 7.85, 21.988], [1.017, 4.661, 18.058], [7.204, 6.107, 23.749], [0.796, 0.858, 18.283], [0.585, 6.107, 22.279], [5.834, 6.102, 22.276], [3.25, 4.349, 23.384], [0.579, 6.448, 14.576], [6.081, 8.048, 17.978], [8.697, 9.572, 19.796], [8.575, 4.355, 14.088], [7.176, 8.077, 16.437], [1.505, 0.812, 11.783], [10.053, 2.541, 18.341], [8.512, 7.956, 9.408], [7.216, 5.938, 12.495], [7.839, 9.252, 10.371], [0.066, 2.968, 16.292], [4.806, 6.191, 18.357], [4.469, 2.71, 14.233], [3.732, 5.774, 16.628], [0.678, 7.778, 18.248], [6.89, 6.525, 15.707], [4.944, 7.055, 13.048], [6.179, 0.74, 17.664], [2.772, 9.918, 16.374], [8.709, 4.362, 17.936], [2.091, 4.08, 16.306], [4.843, 2.489, 18.041], [9.793, 7.555, 10.575], [4.798, 6.398, 15.018], [3.254, 5.962, 19.731]]}, "run_times": ["melt and quench of 2 cells with the learned potential PET-MAD, 64 runs (165 atoms): 2,012 to 5,506 s each on 4 vCPUs (AMD EPYC, Intel Xeon).", "r²SCAN relaxation, 127 runs (165 atoms): 102 to 1,129 s each on 16 vCPUs (AMD EPYC, Intel Xeon).", "HSE06 single point, 4 runs (165 atoms): 474 to 1,427 s each on 16 vCPUs (AMD EPYC, Intel Xeon)."]}